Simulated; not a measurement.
{"formula": "K8HI4Br3", "space_group": "R-3m", "property": "electric field gradients and quadrupole couplings", "method": {"name": "r²SCAN+rVV10", "program": "dft", "known_error": "In our tests on 74 crystals, 83 quadrupole couplings of various elements lay typically 10% from the measured ones, and within 25% four times in five, though small ones can be far off."}, "notes": ["The gradients are for atoms at rest. Vzz is the tensor's principal value of largest size. A coupling is the size of eQVzz/h, for the isotope's tabulated quadrupole moment Q (Stone, IAEA, INDC(NDS)-0833, 2021). A site's number counts its element's sites in the structure's order.", "Spin–orbit coupling is left out, which can move the gradients at and beside I. In our tests it moved some heavy elements' by next to nothing, and Bi's in Bi₂Se₃ by over half.", "Our tests had no ²H.", "The remaining notes are on the crystal's structure and ground state.", "The gap in r²SCAN+rVV10 is typically 20 to 30% too narrow, by our tests."], "values": {"sites": {"K1": {"Vzz_1e21_V_per_m2": 0.014, "asymmetry": 0.0, "isotope": "39K", "quadrupole_coupling_size_MHz": 0.021, "highest_NQR_line_MHz": 0.01}, "K2": {"Vzz_1e21_V_per_m2": 0.39, "asymmetry": 0.0, "isotope": "39K", "quadrupole_coupling_size_MHz": 0.563, "highest_NQR_line_MHz": 0.281}, "H": {"Vzz_1e21_V_per_m2": -0.008, "asymmetry": 0.0, "isotope": "2H", "quadrupole_coupling_size_MHz": 0.0005, "highest_NQR_line_MHz": 0.0004}, "I1": {"Vzz_1e21_V_per_m2": 3.51, "asymmetry": 0.0, "isotope": "127I", "quadrupole_coupling_size_MHz": 58.4, "highest_NQR_line_MHz": 17.5}, "I2": {"Vzz_1e21_V_per_m2": 4.83, "asymmetry": 0.45, "isotope": "127I", "quadrupole_coupling_size_MHz": 80.3, "highest_NQR_line_MHz": 23.2}, "Br": {"Vzz_1e21_V_per_m2": -2.47, "asymmetry": 0.61, "Vzz_axis": "at 66° to its shortest bond (to K)", "isotope": "79Br", "quadrupole_coupling_size_MHz": 18.4, "highest_NQR_line_MHz": 9.78}}}, "structure": {"cell": {"a": 9.472, "c": 23.308}, "sites": [["K", "6c", 0, 0, 0.2563], ["K", "18h", 0.1612, 0.8388, 0.0747], ["H", "3a", 0, 0, 0], ["I", "3b", 0, 0, 0.5], ["I", "9d", 0.5, 0, 0.5], ["Br", "9e", 0.5, 0, 0]], "relaxed_in": "r²SCAN+rVV10", "starting_structure": "a calculated one from the Alexandria database"}, "ground_state": {"method": "r²SCAN+rVV10", "program": "dft", "energy_above_hull_meV_per_atom": 26, "magnetic_order": "none"}, "notes_on_the_results": {"notes": ["By Löwdin's projections, Br's p orbital along the axis of Vzz holds 1.94 electrons, and the two across it 1.93 each on average. These counts move charge from anions to cations, so they compare only between sites with like neighbours, and to about 0.03 electron. In our tests an imbalance of under 0.2 electron followed the gradient poorly."]}, "run_times": {"this_property": ["r²SCAN+rVV10 single point with electric field gradients (16 atoms, 4×4×4 k-mesh): 34 s on 4 vCPUs (Intel Xeon).", "r²SCAN+rVV10 single point (16 atoms, 4×4×4 k-mesh): 52 s on 4 vCPUs (Intel Xeon).", "Together these used 5.7 vCPU-minutes."]}}